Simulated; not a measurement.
{"formula": "MgZnSe2", "space_group": "P3m1", "property": "point defect", "of": {"defect": "Zn on Se's site", "site": ["Se", "1a", 0, 0, 0.6157]}, "method": {"name": "HSE06 supercell at one k-point, with the atoms held where r²SCAN+rVV10 left them after a search in PBEsol, and corrected for its size", "program": "VASP 6.6.1, with our DFT code for the band gap and the permittivities, and pydefect 0.10.1 for the correction"}, "notes": ["Charges from +2 to −4 were calculated, in a supercell of 48 atoms whose images lie 10.6 Å apart. There, at one mean-value k-point, away from Γ, VASP relaxed 23 defect structures with PBEsol, and then, with r²SCAN+rVV10, the best at each charge that the defect held. A relaxation stops, often at its first step in the second functional, once it is predicted to gain under 4 meV more in the first or 8 meV in the second, and that gain is counted. One that runs out of steps may have up to 50 meV left. The size correction (after Kumagai and Oba) uses a static permittivity of 8.0 to 8.1 by axis. Of two sites it is on the one that is lowest at a charge of −4, by 1.83 eV in PBEsol. Its other charges were started only there, and on another site its levels may differ.", "Only the nearest neighbours are listed, so longer bonds may be left out.", "The remaining notes are on the crystal's structure and ground state.", "The gap in r²SCAN+rVV10 is typically 20 to 30% too narrow, by our tests."], "caution": "Some of these results are doubtful; see the notes after them.", "values": {"host_band_gap_eV": 2.77, "stable_charges": [2, 1, 0, -1], "further_charges_may_be_stable": true, "transition_levels": [{"charges": "+2/+1", "above_valence_band_eV": 1.65, "below_conduction_band_eV": 1.13}, {"charges": "+1/0", "above_valence_band_eV": 1.99, "below_conduction_band_eV": 0.79}, {"charges": "0/-1", "above_valence_band_eV": 2.57, "below_conduction_band_eV": 0.21}]}, "structure": {"cell": {"a": 4.086, "c": 6.706}, "sites": [["Mg", "1a", 0, 0, 0], ["Zn", "1b", "1/3", "2/3", 0.4989], ["Se", "1a", 0, 0, 0.6157], ["Se", "1b", "1/3", "2/3", 0.1341]], "relaxed_in": "r²SCAN+rVV10", "starting_structure": "a calculated one from the Open Quantum Materials Database"}, "ground_state": {"method": "r²SCAN+rVV10", "program": "our DFT code", "energy_above_hull_meV_per_atom": 33, "magnetic_order": "none"}, "notes_on_the_results": {"notes": ["VASP then ran HSE06 on five of the defect's structures and on the perfect cell, with the atoms held. Those are the states that were stable in r²SCAN or might become so, and the hybrid hasn't tested any other charge. The valence-band top is the perfect cell's highest level, moved by r²SCAN's step from its k-point to the true top, and the gap of 2.8 eV is HSE06's by our DFT code.", "As the Fermi level rises through the gap, the defect's charge seems to go from +2 to +1, then 0, then −1. (+2/+1) lies 1.65 eV above the valence-band top and 1.13 eV below the conduction-band bottom. (+1/0) lies 1.99 eV above the valence-band top and 0.79 eV below the conduction-band bottom. (0/−1) lies 2.57 eV above the valence-band top and 0.21 eV below the conduction-band bottom.", "Counting from the valence-band top, the study from r²SCAN+rVV10's energies, in the same gap, has (+2/+1) at 1.43 eV; (+1/0) at 1.85 eV; (0/−1) at 2.40 eV.", "At a charge of −1, with one unpaired electron and 64% of the atoms' spin on three Zn, it has 3 Zn at 2.37 to 2.42 Å and 1 Mg at 2.67 Å, where Se had 3 Zn at 2.49 Å and 1 Mg at 2.58 Å, and lies 0.4 Å off the site, and one Zn atom has moved 0.7 Å off its site. At a charge of 0, it has 3 Zn at 2.39 to 2.80 Å and 1 Mg at 2.79 Å, where Se had 3 Zn at 2.49 Å and 1 Mg at 2.58 Å, and lies 0.4 Å off the site. At a charge of +1, with one unpaired electron and 65% of the atoms' spin on three Zn, it has 2 Zn at 2.50 Å and 1 Mg at 3.04 Å, where Se had 3 Zn at 2.49 Å and 1 Mg at 2.58 Å (of which 1 Zn is now 3.11 Å away), and lies 0.4 Å off the site. At a charge of +2, it has 3 Zn at 2.71 to 2.86 Å, 1 Se at 3.29 Å and 1 Mg at 3.39 Å, where Se had 3 Zn at 2.49 Å and 1 Mg at 2.58 Å (of which 1 Mg is now 3.86 Å away), and lies 0.8 Å off the site.", "The study in r²SCAN has these doubts, which the hybrid hasn't tested. A separate search, for the crystal's doping limits, found this defect lower, with a formation energy at the valence-band top of −0.36 eV at a charge of +2, though perhaps on another site. So a stable charge or a level may be missing or wrong here.", "HSE06 often makes so wide a gap too narrow, by a few tenths of an eV or, in the widest, by over 2 eV, so levels may lie further from one edge or both than is given, and one just inside the true gap may be missed.", "The remaining notes are on the crystal's structure and ground state.", "Another structure of this formula, one from Alexandria in space group Pna2_1, lies 9 meV per atom below the crystal."], "on_the_method": {"known_error": "This sort of defect wasn't checked systematically, but donors' levels deeper than 0.1 eV were 0.3 eV from measured ones on average, and anion vacancies' 0.5 eV."}}, "run_times": {"this_property": ["Our DFT code, r²SCAN single point, 2 runs (4 atoms): 5 s (450 k-points) and 6 s (144 k-points) on 4 vCPUs (AMD EPYC).", "Our DFT code, r²SCAN single point with band energies, 2 runs (4 atoms, 144 k-points): 4 s (bands at 4 k-points) and 6 s (bands at 82 k-points) on 4 vCPUs (AMD EPYC).", "Our DFT code, HSE06 single point (4 atoms, 144 k-points): 14 s on 16 vCPUs (AMD EPYC).", "Our DFT code, r²SCAN single point with band energies (4 atoms, 240 k-points, bands at 4 k-points): 7 s on 4 vCPUs (AMD EPYC).", "Our DFT code, r²SCAN DFPT Γ-point phonons, permittivity and Born charges with their ground state (4 atoms, 196 k-points, further k-points of its own for the field's response): 58 s on 4 vCPUs (AMD EPYC).", "pydefect, finite-size charge corrections, 30 runs: 2 to 3 s each on 4 vCPUs (AMD EPYC), summing to 64 s.", "Its runs, timed or not, include those on the perfect crystal, and the semilocal search for the defect's structures."]}}